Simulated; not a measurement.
{"step": "Ru(OH)* + H* → Ru* + H2O*", "face": "RuAl(100)", "about": "Part of a network of reactions for the thermal atomic layer deposition of RuAl on itself. The slab was cut from the crystal at rev-vdW-DF2's lattice (a = 2.993 Å), and is 8.8 Å thick, with its lowest 57% of atoms held and Al outermost. In rev-vdW-DF2 it had the lowest surface energy of 8 endings of 5 low-index faces that aren't polar, each in its smallest cell, at chemical potentials midway between those of the film's equilibria with its two neighbouring solids. In rev-vdW-DF2's tests of this slab with Cl, CO and an adatom, a finer k-mesh than the energies' moved an energy of adsorption by up to 0.02 eV (0.9%), a wider cell (where the site was the same) by 0.02 eV (0.9%), and more held layers by 0.02 eV (1.2%), where the percentages are of those energies' mean size.", "method": "Plane-wave PAW DFT in our DFT code. rev-vdW-DF2 made the structures and vibrations, from starts that learned potentials proposed, and r²SCAN+rVV10, optB88-vdW and RPBE are single points on those structures. optB88-vdW is close kin to rev-vdW-DF2, so their agreement shows little, and RPBE has no dispersion, so it binds large fragments too weakly. A star marks what is adsorbed. Each fragment is alone in its cell on a clean face, where a film that grows is crowded and rough. Energies are electronic, with no zero-point energy unless they say so. The slab is Al48Ru36, with its lowest 48 atoms held, in a cell of 1.07 nm² by 25 Å, with a dipole correction. Its k-mesh is 2×2 shifted for structures and 3×3 for energies, which are extrapolated from a Gaussian smearing of 0.2 eV. Each energy had a search for lower electronic states. rev-vdW-DF2's also tested for a magnet, and the other methods have spin only where it found one. Wavenumbers are with the slab held still, so by the reduced mass the stretch of a bond to one of its atoms is too low, by up to about half where that atom is much the lighter. Reactants and products are each at their lowest found, and apart, from runs that aren't among those timed here. Atoms count as bonded within 1.22 times the sum of their covalent radii plus 0.1 Å, and hollows of different stacking aren't told apart.", "search": "The learned potential PET-MAD began 36 scans and 80 guesses with the bonds half made, and refined the lowest, which it also tried at 24 other places. Another learned potential climbed from 32 copies of the lowest tops. DFT tried 4 of the lowest paths, and a lower one may exist. Moves between sites and conformers are taken to be faster than the step. One calculator jumped between all these structures, which is the likely cause of any warning on its trajectory's energy.", "known_errors": ["Against 15 barriers of small molecules on Ru, Rh, Ir and NiAl, derived from measurements (three are those of functionals that match molecular beams, one of them RPBE), the mean absolute error was 0.41 eV (46% of the mean size) in rev-vdW-DF2, 0.50 (55%) in r²SCAN+rVV10, 0.35 (39%) in optB88-vdW and 0.16 (18%) in RPBE. On average rev-vdW-DF2 put the 7 from the gas 0.56 eV (77%) too low, the 5 splittings on the surface 0.29 eV (31%) too low and the 3 recombinations 0.28 eV (22%) too high. In rev-vdW-DF2, 29 differences between them of over 0.2 eV (0.87 on average) were 58% off, and 86% had the right sign. So rev-vdW-DF2 missed our pass mark (0.2 eV and 25%, with differences under 50% off and 85% right in sign). RPBE met it. Trends between faces are barely tested. No measured case had a halogen, a precursor or a large ligand, or was on Mo or a silicide.", "In all 26 whole reactions that were checked against tabulated enthalpies (of metal halides, carbonyls and RuO₄), all four methods put the way from the gaseous precursor to the film too far uphill, by a mean 1.6 to 1.9 eV a molecule (47% to 57% of the mean size). Their spread doesn't show this error, and how it's shared among the steps is unknown.", "A random 162 steps were searched again on PET-MAD alone, about three times as hard and from another seed. In rev-vdW-DF2 its top was over 0.1 eV lower (about 14% of a typical barrier) in 24, and that much higher in 11. Only 10 of the lower ones were converged saddles that lead to the products, and those were at most 0.5 eV lower.", "As a test of the program alone, VASP made r²SCAN+rVV10 single points on the same structures for 1099 steps of smaller fragments without spin. Its barriers differed from our DFT code's by a mean 0.004 eV (0.6% of their mean size), and by at most 0.03."], "outcome": "The top is a saddle that was converged on DFT's forces, with a negative curvature along its mode. DFT relaxations from its two sides gave the structures before and after it. Those could stop at 0.05 eV/Å, so either may be a shelf and no true minimum.", "top_above_the_reactants_eV": {"r²SCAN+rVV10": 1.09, "optB88-vdW": 1.32, "RPBE": 1.43}, "reaction_energy_eV": {"rev-vdW-DF2": 0.49, "r²SCAN+rVV10": 0.31, "optB88-vdW": 0.59, "RPBE": 0.57, "range": "0.28 eV, 57% of their mean size (0.28 eV without RPBE)", "signs": "agree"}, "rates": {"about": "By transition-state theory, at kT/h over the highest in free energy of the top and the two sides, with no tunnelling, diffusion or count of equivalent paths. Where two fragments meet, a constant is per site, and is to be multiplied by both coverages. The adsorbate's atoms vibrate harmonically on a rigid slab, with imaginary modes and those under 50 cm⁻¹ raised to that, which understates the entropy of what is loosely bound.", "°C": [200, 300, 400], "forward": {"rev-vdW-DF2_zero_point_change_to_the_top_eV": -0.03, "rev-vdW-DF2_prefactor_over_the_top_at_300_°C_per_s": "8.1e+11", "log10_rate_constant_per_s": {"rev-vdW-DF2": [-0.7, 1.5, 3.1], "r²SCAN+rVV10": [0.6, 2.6, 4.0], "optB88-vdW": [-1.8, 0.6, 2.3], "RPBE": [-2.9, -0.3, 1.5], "range": [3.5, 2.9, 2.5], "range_without_RPBE": [2.4, 2.0, 1.7]}}, "backward": {"rev-vdW-DF2_zero_point_change_to_the_top_eV": -0.19, "rev-vdW-DF2_prefactor_over_the_top_at_300_°C_per_s": "1.7e+12", "log10_rate_constant_per_s": {"rev-vdW-DF2": [6.5, 7.5, 8.3], "r²SCAN+rVV10": [5.8, 7.0, 7.8], "optB88-vdW": [6.4, 7.5, 8.2], "RPBE": [5.1, 6.4, 7.3], "range": [1.4, 1.1, 1.0], "range_without_RPBE": [0.7, 0.5, 0.5]}}}, "in_rev-vdW-DF2": {"apart": {"Ru(OH)*": "Ru to 4 Al and 1 Ru", "H*": "H to 1 Al", "Ru*": "Ru to 4 Al and 1 Ru", "H2O*": "O to 1 Al"}, "along_the_path": {"before": {"eV_against_the_top_on_the_structures_mesh": -1.02, "parting_Ru1–O2_Å": 2.32, "forming_O2–H4_Å": 2.65, "bonded": "Ru to 4 Al and 1 Ru; O to 1 Al; H to 1 Ru"}, "top": {"eV_against_the_top_on_the_structures_mesh": 0.0, "parting_Ru1–O2_Å": 3.3, "forming_O2–H4_Å": 1.28, "bonded": "Ru to 4 Al and 1 Ru; O to 1 Al"}, "after": {"eV_against_the_top_on_the_structures_mesh": -0.32, "parting_Ru1–O2_Å": 3.16, "forming_O2–H4_Å": 0.99, "bonded": "Ru to 4 Al and 1 Ru; O to 1 Al"}}, "at_the_top": {"bonds_to_the_slab_Å": {"Ru1–Al(s)": [2.38, 2.47, 2.47, 2.5], "Ru1–Ru(s)": [2.97], "O2–Al(s)": [1.95]}, "own_bonds_Å": {"O2–H3": 0.98}, "bader_charge_e": -2.54, "bader_charges_e": {"Ru1": -1.98, "O2": -1.27, "H3": 0.53, "H4": 0.18}, "work_function_eV": {"clean": 3.36, "with_it": 3.46}, "d_band_centre_of_the_bonded_atoms_when_clean_eV": -1.24, "largest_move_of_a_slab_atom_Å": 0.31, "wavenumbers_cm-1": "1280i 110 127 140 190 214 362 439 584 857 1134 3576", "structure_Å": "Ru1 0.00 0.00 1.56; O2 -0.48 3.25 1.84; H3 -1.19 3.06 2.50; H4 -0.86 4.06 0.93; Ru(s) -0.04 0.18 -1.41; Al(s) -0.40 2.10 0.26; Al(s) -2.01 -0.22 0.14; Al(s) 0.36 -1.85 0.10; Al(s) 1.93 0.58 0.13"}}, "run_times": ["a search for a fragment's poses with the learned potential PET-MAD (87 atoms): 122 s on 16 vCPUs (AMD EPYC).", "a search for a step's saddles with the learned potential PET-MAD (88 atoms): 3,345 s on 16 vCPUs (AMD EPYC).", "rev-vdW-DF2 search for a saddle and its ends in our DFT code, with the learned potential PET-MAD choosing the steps, 2 runs (88 atoms): 469 to 3,951 s each on 16 vCPUs (AMD EPYC).", "rev-vdW-DF2 relaxation of a slab in our DFT code (84 atoms): 28 s on 16 vCPUs (AMD EPYC).", "rev-vdW-DF2 single point on a slab in our DFT code, with a search for lower electronic states, 3 runs (84 to 88 atoms): 19 to 343 s each on 16 vCPUs (AMD EPYC).", "r²SCAN+rVV10 single point on a slab in our DFT code, with a search for lower electronic states, 2 runs (84 to 88 atoms): 89 to 166 s each on 16 vCPUs (AMD EPYC).", "optB88-vdW single point on a slab in our DFT code, with a search for lower electronic states, 2 runs (84 to 88 atoms): 42 to 59 s each on 16 vCPUs (AMD EPYC).", "RPBE single point on a slab in our DFT code, with a search for lower electronic states, 2 runs (84 to 88 atoms): 21 to 45 s each on 16 vCPUs (AMD EPYC).", "searches for saddles and their ends with a learned potential, and not DFT (88 atoms): 11 s on one shared H100.", "rev-vdW-DF2 force constants of an adsorbate by finite differences in our DFT code (88 atoms): 365 s on 16 vCPUs (AMD EPYC)."]}